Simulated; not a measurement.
{"guest": "B", "face": "NiSi(010)", "about": "B in place of Si, from the face inwards. That bears on whether it gathers at the face of a growing film of NiSi, or is buried in it. The face was cut from the crystal with a = 5.16, b = 3.36, c = 5.60 Å, with Ni and Si outermost.", "method": "Plane-wave PAW DFT in VASP 6.6.1, with its usual datasets at 450 eV. rev-vdW-DF2 made the structures, from the proposals of the learned potential PET-MAD. RPBE, BEEF-vdW and r²SCAN+rVV10 are single points on those, with all lengths scaled to each one's own lattice. The face is an ideal one, in a small cell with no other defect, and energies are electronic unless they say otherwise. The slab is Ni28Si28, 10.0 Å thick with its lowest 16 atoms held, in a cell of 0.58 nm² by 23.6 Å. Its k-mesh is 3×3 for structures and 5×5 for energies, which are extrapolated from a Gaussian smearing of 0.2 eV, and have a dipole correction. The slab's runs have no spin, and each state was tested for a magnet from one start in rev-vdW-DF2. Against rev-vdW-DF2's, lengths are +1.0% in RPBE, +0.5% in BEEF-vdW, -0.8% in r²SCAN+rVV10. The guest is counted from BH3 less 3/2 H2, in the gas, and the atom that it replaces from solid Si, which needn't be in equilibrium with this compound.", "search": "One Si atom was replaced in each of 4 of its planes. At each site, PET-MAD relaxed 32 starts up to 1.5 Å off the site, and DFT the lowest one or two that stayed within 2.4 Å of it and left the other atoms on theirs. Any structure in which whole planes of the film had slid was set aside, even if lower, since these values are for the unfaulted film. The guest may be lower between the atoms, on top of the face, or where a neighbour has filled the site, none of which is sought here, and nor is any barrier.", "known_errors": ["Our check against measurements, mostly quoted ones, had only lone atoms in pure metals, with no halogen and only two on a lattice site. It added the interstitials' zero-point energies. For the deepest H's energy against the enthalpy of solution in the bulk, in 14 cases (H), rev-vdW-DF2 was off by a mean 0.11 eV (24% of their mean size), and by 21% in the changes between them, which met our mark. The first figure is 42% in RPBE, 52% in BEEF-vdW and 23% in r²SCAN+rVV10. For the face's state against the deepest, beside the enthalpy of segregation, in 15 cases (C, S, Si and H), rev-vdW-DF2 was off by a mean 0.29 eV (23% of their mean size), and by 56% in the changes between them, which missed our mark. The first figure is 25% in RPBE, 25% in BEEF-vdW and 30% in r²SCAN+rVV10. Those on a lattice site were off by 0.70 eV (50%) and 0.75 eV (79%), against measurements that we had marked beforehand as weak.", "In random samples, the differences between a case's states and tops moved by a mean 0.01 eV (1% of their mean size) and at most 0.10 eV, in 174 cases, with two more k-points each way in rev-vdW-DF2. Lone atoms' formation energies then moved by a mean 0.01 eV (1% of their mean size) and at most 0.14 eV, in 171 cases. The Bader charges' grid wasn't tested.", "Our DFT code, a second code with its own datasets, differed on the energies between states and tops by a mean 0.02 eV (1% of their mean size) and at most 0.14 eV, in 122 cases, and in r²SCAN+rVV10 by a mean 0.02 eV (1% of their mean size) and at most 0.15 eV, in 122 cases. It didn't repeat the formation energies.", "On lattice sites, a larger slab moved those differences in rev-vdW-DF2 by a mean 0.11 eV (13% of their mean size) and at most 0.53 eV, in 18 cases, and the formation energies by a mean 0.09 eV (5% of their mean size) and at most 0.59 eV, in 20 cases.", "Between the atoms, a larger slab moved those differences in rev-vdW-DF2 by a mean 0.08 eV (4% of their mean size) and at most 0.37 eV, in 9 cases, and the formation energies by a mean 0.05 eV (4% of their mean size) and at most 0.20 eV, in 9 cases.", "With three times the starts, on the same potential, 1 of 119 states and 1 of 15 tops were new or over 0.05 eV lower."], "sites": [{"site_under_the_outermost_atoms_Å": 0.0, "the_guest_lies": "in the site", "formation_energy_eV": {"rev-vdW-DF2": -0.13, "RPBE": 0.01, "BEEF-vdW": -0.02, "r²SCAN+rVV10": -0.13, "range": "0.14 eV, of values near zero", "signs": "too near zero to tell"}, "energy_over_that_at_5.0_Å_eV": {"rev-vdW-DF2": -0.25, "RPBE": -0.37, "BEEF-vdW": -0.34, "r²SCAN+rVV10": -0.33, "range": "0.12 eV, 37% of their mean size", "signs": "agree"}, "in_rev-vdW-DF2": {"move_off_the_site_Å": 0.71, "height_over_the_clean_face's_outermost_atoms_Å": -0.63, "nearest_neighbours_Å": {"Ni": [1.99, 2.03, 2.05, 2.07], "Si": [2.24]}, "bader_charge_e": -0.14, "largest_move_of_a_film_atom_Å": 0.14, "it_and_its_neighbours_Å": "B 0.00 0.00 -0.63; Ni -1.90 -0.44 -0.21; Ni -0.75 1.83 -0.18; Ni -0.31 -1.79 -1.58; Ni 1.81 -0.36 -1.58; Si 0.90 1.79 -1.62"}}, {"site_under_the_outermost_atoms_Å": 1.6, "the_guest_lies": "in the site", "formation_energy_eV": {"rev-vdW-DF2": -0.07, "RPBE": 0.2, "BEEF-vdW": 0.15, "r²SCAN+rVV10": 0.0, "range": "0.27 eV, 257% of their mean size", "signs": "differ"}, "energy_over_that_at_5.0_Å_eV": {"rev-vdW-DF2": -0.19, "RPBE": -0.18, "BEEF-vdW": -0.16, "r²SCAN+rVV10": -0.2, "range": "0.04 eV, 22% of their mean size", "signs": "agree"}, "in_rev-vdW-DF2": {"move_off_the_site_Å": 0.17, "height_over_the_clean_face's_outermost_atoms_Å": -1.71, "nearest_neighbours_Å": {"Ni": [2.03, 2.06, 2.08, 2.2, 2.23, 2.3], "Si": [2.38]}, "bader_charge_e": -0.11, "largest_move_of_a_film_atom_Å": 0.45, "it_and_its_neighbours_Å": "B 0.00 0.00 -1.71; Ni 0.39 -1.61 -0.53; Ni 1.52 0.58 -0.44; Ni 0.08 2.08 -1.74; Ni -2.06 0.77 -1.72; Ni 0.38 -1.63 -3.18; Ni 1.60 0.63 -3.24; Si -1.64 -0.83 -0.20"}}, {"site_under_the_outermost_atoms_Å": 3.3, "the_guest_lies": "in the site", "formation_energy_eV": {"rev-vdW-DF2": 0.18, "RPBE": 0.42, "BEEF-vdW": 0.36, "r²SCAN+rVV10": 0.26, "range": "0.24 eV, 79% of their mean size", "signs": "agree"}, "energy_over_that_at_5.0_Å_eV": {"rev-vdW-DF2": 0.05, "RPBE": 0.05, "BEEF-vdW": 0.04, "r²SCAN+rVV10": 0.06, "range": "0.02 eV, of values near zero", "signs": "agree"}, "in_rev-vdW-DF2": {"move_off_the_site_Å": 0.13, "height_over_the_clean_face's_outermost_atoms_Å": -3.37, "nearest_neighbours_Å": {"Ni": [2.08, 2.11, 2.18, 2.23, 2.24, 2.27]}, "bader_charge_e": -0.1, "largest_move_of_a_film_atom_Å": 0.37, "it_and_its_neighbours_Å": "B 0.00 0.00 -3.37; Ni -2.06 -0.23 -3.39; Ni 1.60 -0.21 -2.01; Ni 1.62 -0.20 -4.82; Ni -0.93 2.03 -3.38; Ni -0.53 -1.60 -1.90; Ni -0.52 -1.59 -4.90"}}, {"site_under_the_outermost_atoms_Å": 5.0, "the_guest_lies": "in the site", "formation_energy_eV": {"rev-vdW-DF2": 0.13, "RPBE": 0.38, "BEEF-vdW": 0.31, "r²SCAN+rVV10": 0.2, "range": "0.25 eV, 98% of their mean size", "signs": "agree"}, "in_rev-vdW-DF2": {"move_off_the_site_Å": 0.13, "height_over_the_clean_face's_outermost_atoms_Å": -5.07, "nearest_neighbours_Å": {"Ni": [2.09, 2.15, 2.16, 2.23, 2.24, 2.24]}, "bader_charge_e": -0.1, "largest_move_of_a_film_atom_Å": 0.32, "it_and_its_neighbours_Å": "B 0.00 0.00 -5.07; Ni 0.06 2.09 -5.05; Ni 0.34 -1.58 -3.65; Ni 0.33 -1.59 -6.49; Ni -2.10 0.75 -5.05; Ni 1.53 0.66 -6.56; Ni 1.54 0.66 -3.57"}}], "doubts": ["Some of these results are doubtful; see the notes after them."], "notes_on_the_results": {"doubts": ["The state at 0.0 Å may be a magnet, as its test with spin gave no usable energy."]}, "run_times": ["rev-vdW-DF2 single points on a crystal at several volumes in VASP, 2 runs (2 to 8 atoms): 395 to 1,259 s each on 16 vCPUs (AMD EPYC).", "RPBE single points on a crystal at several volumes in VASP, 2 runs (2 to 8 atoms): 23 to 200 s each on 16 vCPUs (AMD EPYC).", "BEEF-vdW single points on a crystal at several volumes in VASP, 2 runs (2 to 8 atoms): 395 to 592 s each on 16 vCPUs (AMD EPYC).", "r²SCAN+rVV10 single points on a crystal at several volumes in VASP, 2 runs (2 to 8 atoms): 367 to 719 s each on 16 vCPUs (AMD EPYC).", "a search with the learned potential PET-MAD, 5 runs (56 atoms): 41 to 57 s each on 16 vCPUs (AMD EPYC).", "rev-vdW-DF2 relaxation of a slab in VASP, with the learned potential PET-MAD choosing the steps, 8 runs (56 atoms): 355 to 692 s each on 16 vCPUs (AMD EPYC, Intel Xeon).", "rev-vdW-DF2 single point on a slab in VASP, with Bader's charges by critic2, 5 runs (56 atoms): 396 to 605 s each on 16 vCPUs (AMD EPYC, Intel Xeon).", "RPBE, BEEF-vdW and r²SCAN+rVV10 single points on a slab in VASP, 5 runs (56 atoms): 1,999 to 2,587 s each on 16 vCPUs (AMD EPYC, Intel Xeon).", "rev-vdW-DF2 test for spin in VASP, 5 runs (56 atoms): 1,442 to 4,396 s each on 16 vCPUs (AMD EPYC, Intel Xeon).", "rev-vdW-DF2 relaxation of a molecule, and its single points in four functionals, in VASP, 2 runs (2 to 4 atoms): 132 to 462 s each on 16 vCPUs (AMD EPYC)."]}